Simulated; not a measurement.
{"formula": "Y6Pt13Ga4", "space_group": "Im-3m", "property": "phonon spectrum", "method": {"name": "harmonic phonons by finite displacements in r²SCAN", "program": "The DFT code for the forces and phonopy 4.13 for the interpolation, with our own scripts for the force constants and sums", "known_error": "In our tests on crystals that r²SCAN makes metals without moments, the entropy at 298 K was typically 2% from the measured one and at worst 13% too low (13 crystals), the highest optical frequency at Γ, without any longitudinal shift, typically 4% and at worst 14% (14), and the zone's boundary wasn't tested."}, "notes": ["The force constants are from frozen waves at 3 distinct wavevectors, on a superlattice that is at least 16 Å across.", "The electrons are smeared by 0.15 eV, which weakens any anomaly that comes from the Fermi surface.", "The sums over the modes are given whether or not the crystal survives to each temperature, and leave out anharmonicity, thermal expansion and the electrons' part.", "The k-points can move a metal's low modes far: in our tests a denser mesh raised one by half in one metal, and made a large imaginary one real in another.", "An instability that the Fermi surface causes between the calculated wavevectors could be missed, as could a weak one to a uniform strain.", "The Debye temperature is that of a Debye spectrum with the same mean frequency, and can lie far from the usual one, which rests on the sound waves.", "The dispersion's lines are in the reciprocal axes of the conventional cell, and run from Γ up to the wave that doubles the primitive cell. A point with * is interpolated, which is least sure for the lowest branches, and can make a real mode imaginary.", "The values leave out spin–orbit coupling."], "values": {"has_imaginary_modes": false, "highest_frequency_cm-1": 240, "optical_frequencies_at_gamma_cm-1": [14, 58, 58, 58, 68, 70, 70, 70, 73, 73, 73, 73, 73, 75, 75, 75, 77, 77, 77, 92, 96, 96, 96, 102, 108, 108, 114, 114, 114, 120, 120, 120, 126, 126, 126, 128, 128, 128, 139, 139, 139, 151, 151, 155, 155, 155, 156, 156, 156, 158, 158, 158, 161, 161, 161, 162, 162, 178, 231, 231, 231, 234, 234, 234, 236, 236], "frequencies_at_zone_boundary_cm-1": {"N": [38, 40, 45, 48, 52, 59, 65, 65, 66, 67, 68, 71, 72, 75, 75, 80, 84, 85, 86, 88, 90, 94, 96, 98, 99, 102, 106, 107, 107, 108, 110, 116, 116, 120, 121, 125, 125, 127, 129, 130, 132, 134, 136, 137, 140, 142, 145, 146, 147, 152, 153, 154, 158, 159, 160, 167, 169, 170, 170, 170, 171, 228, 230, 230, 231, 235, 235, 236, 236], "H": [58, 58, 58, 60, 60, 60, 62, 62, 62, 74, 78, 78, 81, 81, 81, 87, 87, 87, 89, 89, 89, 96, 96, 96, 101, 101, 107, 107, 107, 110, 110, 110, 110, 111, 111, 112, 112, 112, 129, 129, 129, 142, 142, 142, 142, 142, 142, 143, 143, 143, 147, 147, 152, 152, 152, 169, 173, 175, 175, 175, 178, 224, 224, 225, 225, 225, 240, 240, 240]}, "dispersion_cm-1": {"(ζ, 0, 0)": {"ζ = 0": [0, 0, 0, 14, 58, 58, 58, 68, 70, 70, 70, 73, 73, 73, 73, 73, 75, 75, 75, 77, 77, 77, 92, 96, 96, 96, 102, 108, 108, 114, 114, 114, 120, 120, 120, 126, 126, 126, 128, 128, 128, 139, 139, 139, 151, 151, 155, 155, 155, 156, 156, 156, 158, 158, 158, 161, 161, 161, 162, 162, 178, 231, 231, 231, 234, 234, 234, 236, 236], "ζ = 1/2*": [38, 38, 54, 59, 63, 63, 63, 64, 64, 66, 66, 67, 67, 75, 76, 78, 80, 83, 83, 88, 88, 89, 89, 91, 91, 101, 104, 109, 110, 113, 114, 114, 117, 121, 121, 121, 121, 130, 132, 132, 132, 135, 136, 136, 140, 143, 145, 145, 149, 152, 152, 154, 154, 155, 163, 166, 167, 168, 170, 170, 176, 228, 229, 229, 229, 231, 237, 237, 238], "ζ = 1": [58, 58, 58, 60, 60, 60, 62, 62, 62, 74, 78, 78, 81, 81, 81, 87, 87, 87, 89, 89, 89, 96, 96, 96, 101, 101, 107, 107, 107, 110, 110, 110, 110, 111, 111, 112, 112, 112, 129, 129, 129, 142, 142, 142, 142, 142, 142, 143, 143, 143, 147, 147, 152, 152, 152, 169, 173, 175, 175, 175, 178, 224, 224, 225, 225, 225, 240, 240, 240]}, "(ζ, ζ, 0)": {"ζ = 0": [0, 0, 0, 14, 58, 58, 58, 68, 70, 70, 70, 73, 73, 73, 73, 73, 75, 75, 75, 77, 77, 77, 92, 96, 96, 96, 102, 108, 108, 114, 114, 114, 120, 120, 120, 126, 126, 126, 128, 128, 128, 139, 139, 139, 151, 151, 155, 155, 155, 156, 156, 156, 158, 158, 158, 161, 161, 161, 162, 162, 178, 231, 231, 231, 234, 234, 234, 236, 236], "ζ = 1/4*": [23, 27, 35, 50, 56, 60, 63, 63, 66, 67, 68, 69, 69, 71, 73, 75, 77, 80, 84, 84, 85, 85, 90, 93, 94, 98, 103, 109, 110, 114, 114, 115, 120, 121, 122, 123, 125, 128, 129, 129, 133, 137, 137, 140, 140, 143, 147, 150, 151, 151, 156, 157, 159, 159, 160, 163, 166, 166, 167, 167, 176, 230, 231, 232, 232, 233, 234, 235, 236], "ζ = 1/2": [38, 40, 45, 48, 52, 59, 65, 65, 66, 67, 68, 71, 72, 75, 75, 80, 84, 85, 86, 88, 90, 94, 96, 98, 99, 102, 106, 107, 107, 108, 110, 116, 116, 120, 121, 125, 125, 127, 129, 130, 132, 134, 136, 137, 140, 142, 145, 146, 147, 152, 153, 154, 158, 159, 160, 167, 169, 170, 170, 170, 171, 228, 230, 230, 231, 235, 235, 236, 236]}, "(ζ, ζ, ζ)": {"ζ = 0": [0, 0, 0, 14, 58, 58, 58, 68, 70, 70, 70, 73, 73, 73, 73, 73, 75, 75, 75, 77, 77, 77, 92, 96, 96, 96, 102, 108, 108, 114, 114, 114, 120, 120, 120, 126, 126, 126, 128, 128, 128, 139, 139, 139, 151, 151, 155, 155, 155, 156, 156, 156, 158, 158, 158, 161, 161, 161, 162, 162, 178, 231, 231, 231, 234, 234, 234, 236, 236], "ζ = 1/2*": [52, 52, 52, 53, 53, 53, 62, 62, 65, 65, 65, 72, 72, 72, 81, 81, 81, 84, 84, 84, 89, 89, 89, 95, 99, 99, 99, 115, 115, 115, 121, 121, 121, 125, 125, 125, 129, 129, 129, 130, 130, 131, 133, 133, 133, 138, 145, 145, 145, 149, 149, 161, 161, 161, 162, 169, 169, 169, 169, 169, 169, 230, 230, 230, 230, 230, 237, 237, 237], "ζ = 1": [58, 58, 58, 60, 60, 60, 62, 62, 62, 74, 78, 78, 81, 81, 81, 87, 87, 87, 89, 89, 89, 96, 96, 96, 101, 101, 107, 107, 107, 110, 110, 110, 110, 111, 111, 112, 112, 112, 129, 129, 129, 142, 142, 142, 142, 142, 142, 143, 143, 143, 147, 147, 152, 152, 152, 169, 173, 175, 175, 175, 178, 224, 224, 225, 225, 225, 240, 240, 240]}}, "density_of_states": {"bin_width_cm-1": 20, "percent_of_modes": [0, 1, 7, 15, 13, 13, 15, 13, 11, 0, 0, 12, 0]}, "mean_frequency_cm-1": 125, "mean_frequency_by_element_cm-1": {"Y": 135, "Pt": 106, "Ga": 170}, "debye_temperature_of_the_mean_frequency_K": 239, "widest_gap_cm-1": 46, "branch_groups": [{"branches": 61, "range_cm-1": [0, 178], "kinetic_energy_percent": {"Pt": 62, "Y": 29}}, {"branches": 8, "range_cm-1": [224, 240], "kinetic_energy_percent": {"Ga": 79, "Pt": 18}}], "zero_point_energy_meV_per_atom": 23.2, "vibrational_free_energy_meV_per_atom": {"50 K": 22, "100 K": 17, "200 K": -8, "298 K": -45, "600 K": -201, "1000 K": -468}, "vibrational_entropy_J_per_K_mol_atoms": {"50 K": 5.7, "100 K": 16.2, "200 K": 31.0, "298 K": 40.4, "600 K": 57.5, "1000 K": 70.2}, "isochoric_heat_capacity_J_per_K_mol_atoms": {"50 K": 10.7, "100 K": 18.9, "200 K": 23.1, "298 K": 24.1, "600 K": 24.7, "1000 K": 24.9}, "isochoric_specific_heat_at_298_K_J_per_g_K": 0.165, "mean_on_site_force_constant_N_per_m": {"Y": 101, "Pt": 152, "Ga": 138}, "rms_displacement_along_one_axis_at_298_K_Å": {"Y": 0.081, "Pt": 0.078, "Ga": 0.087}, "rms_displacement_along_one_axis_at_0_K_Å": {"Y": 0.039, "Pt": 0.031, "Ga": 0.042}}, "structure": {"cell": {"a": 9.498}, "sites": [["Y", "12e", 0.3009, 0, 0], ["Pt", "2a", 0, 0, 0], ["Pt", "24h", 0, 0.3218, 0.3218], ["Ga", "8c", 0.25, 0.25, 0.25]], "relaxed_in": "r²SCAN", "starting_structure": "a measured one from the Crystallography Open Database"}, "ground_state": {"method": "r²SCAN", "program": "dft", "energy_above_hull_meV_per_atom": 0, "magnetic_order": "none"}, "notes_on_the_results": {"notes": ["The zone's boundary is listed only where a wave doubles the cell. The softest mode there has 88% of its kinetic energy on Pt, and moves the atoms mostly across the wavevector. Pt moves furthest."]}, "run_times": {"this_property": ["r²SCAN single point (23 atoms, 6×6×6 k-mesh): 43 s on 4 vCPUs (Intel Xeon).", "r²SCAN single point, 20 runs: from 88 s (23 atoms, 6×6×6 k-mesh) to 5.7 min (46 atoms, 108 k-points) on 16 vCPUs, summing to 65 min.", "phonopy, phonon spectrum and thermal properties from given force constants (23 atoms): 2 s on 4 vCPUs (Intel Xeon).", "phonopy, phonon density of states from given force constants (23 atoms): 2 s on 4 vCPUs (Intel Xeon).", "phonopy, phonon dispersion from given force constants (23 atoms): 1 s on 4 vCPUs (Intel Xeon).", "Together these used 17 vCPU-hours."]}}